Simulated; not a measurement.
{"formula": "LaNiBi", "space_group": "F-43m", "property": "surface energy and band edges", "of": {"face": "(1 1 1)", "terminations": ["half a plane of Bi, with Ni at 0.97 Å beneath it as cut", "half a plane of Bi, with La at 1.94 Å beneath it as cut"]}, "method": {"name": "r²SCAN on a slab", "program": "dft"}, "notes": ["The cut leaves half of one plane on each side, and a face that ends in a whole plane can have very different values.", "The cut breaks 15.4 La–Bi (3.35 Å), 10.3 Ni–Bi (2.90 Å) and 5.1 La–Ni (2.90 Å) bonds per nm², for the two new faces together.", "The slab's two sides differ, so its energy and stress are their means, and any pair of numbers is in the order of the terminations.", "The slab is bare and stoichiometric. A learned potential (PET-OMat) chose its cut.", "The values leave out spin–orbit coupling.", "The remaining notes are on the crystal's structure and ground state.", "Without spin–orbit coupling, the gap in r²SCAN of a compound of Pb, Bi or Po can be far wider than the real one, as it is in PbTe and Bi₂Te₃.", "With spin–orbit coupling a gap in r²SCAN is usually too narrow, so it needn't be nearer the real one than the gap without."], "caution": "Some of these results are doubtful; see the notes after them.", "values": {"mean_surface_energy_J_per_m2": null, "ionisation_energy_eV": null, "electron_affinity_eV": null}, "structure": {"cell": {"a": 6.705}, "sites": [["La", "4a", 0, 0, 0], ["Ni", "4c", 0.25, 0.25, 0.25], ["Bi", "4b", 0.5, 0.5, 0.5]], "relaxed_in": "r²SCAN", "starting_structure": "a calculated one from the Open Quantum Materials Database", "slab": {"atoms": 36, "thickness_A": 23.2, "surface_cell": {"a": 4.74, "b": 8.21, "gamma": 90.0}}}, "ground_state": {"method": "r²SCAN", "program": "dft", "energy_above_hull_meV_per_atom": 115, "magnetic_order": "none"}, "notes_on_the_results": {"notes": ["As cut, the slab has an electric field inside, from a polar cut or from charge that passes between its sides, and it wasn't relaxed. Another termination of this face needn't have one. Such a field tilts a slab's levels, and makes its energy depend on its thickness. So its figures are unreliable, and none is given as a value.", "The remaining notes are on the crystal's structure and ground state.", "Learned potentials relaxed some other structures of this formula and put them higher, and DFT didn't calculate them, so one may still be lower."], "on_the_method": {"known_error": "None applies, since it gives no value."}}, "run_times": {"this_property": ["The learned potential PET-OMat, first guess at the structure, which DFT may not use (3 atoms): 10 s on 4 vCPUs (Intel Xeon).", "The learned potential PET-OMat, screening and relaxations of candidate slabs, 3 runs (at most 128 atoms): from 22 s (1 face) to 78 s (8 faces) on 16 vCPUs, summing to 2.1 min.", "r²SCAN single point, 18 runs: from 13 s (3 atoms, 324 k-points) to 4.6 min (6 atoms, 1,428 k-points) on 4 vCPUs (Intel Xeon), summing to 22 min.", "r²SCAN single point, 8 runs (cell with vacuum): from 31 s (18 atoms, 144 k-points) to 4.1 min (36 atoms, 84 k-points) on 16 vCPUs (Intel Xeon), summing to 11 min.", "r²SCAN relaxation in a fixed cell, 8 runs (cell with vacuum): from 22 s (15 atoms, 25 k-points, 5 steps) to 1.9 min (42 atoms, 16 k-points, 3 steps) on 16 vCPUs (Intel Xeon), summing to 6.9 min.", "r²SCAN relaxation in a fixed cell (12 atoms, 25 k-points, cell with vacuum, 5 steps): 55 s on 4 vCPUs (Intel Xeon).", "r²SCAN single point with band energies, 3 runs (cell with vacuum): from 61 s (21 atoms, 36 k-points, bands at 28 k-points) to 2.2 min (42 atoms, 25 k-points, bands at 16 k-points) on 16 vCPUs (Intel Xeon), summing to 4.3 min.", "r²SCAN single point with band energies (3 atoms, 6×6×6 k-mesh, bands at 1 k-point): 6 s on 4 vCPUs (Intel Xeon).", "HSE06 single point with band energies (3 atoms, 6×6×6 k-mesh, bands at 4 k-points): 19 s on 16 vCPUs (AMD EPYC).", "HSE06 single point, 4 runs (cell with vacuum): from 40 s (12 atoms, 25 k-points) to 2.7 min (30 atoms, 9 k-points) on 16 vCPUs (Intel Xeon), summing to 7.1 min.", "Together these used 10 vCPU-hours.", "These runs were for 5 cuts of its faces together."]}}